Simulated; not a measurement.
{"formula": "YAgMgF6", "space_group": "P4_2nm", "property": "orbital make-up of the electronic states", "method": {"name": "r²SCAN, with Löwdin's projections of the states", "program": "our DFT code", "known_error": "In our tests on 61 crystals, our DFT code and VASP agreed within 0.05 eV on a centre and 1 point on a share nine times in ten, but another choice of orbitals often changes a share by 10 to 60% of itself, and typically moves a centre by 0.1 eV, or by 0.3 for an early metal's d and 0.7 for a metal's p."}, "notes": ["Our DFT code projects the states on free atoms' orbitals, made orthogonal by Löwdin's method, and our own script averages over energy, so counts and shares are approximate.", "A shell's centre is the mean energy of the middle 80% of its filled states, over all its element's atoms, and its marks are the means around their 10% and 90% points. Its count includes its share of the bonds, so a formally empty shell has one too.", "What a shell has below the lowest energy that is counted, as in the 2s bands of N, O and F, is left out, so its count can be short.", "Energies are from the valence-band top, and states are counted down to −12 eV. A shell may have gaps between its marks, so its centre is a mean and needn't be a level. Weight in a distant band can pull a mark far out, and the centre too.", "The shares of the highest filled and the lowest empty state are means over any states that are degenerate with them. Those within 0.3 eV can differ, since a flatter band nearby can outweigh that state.", "The d shell of Y is wide enough to take in part of the neighbours' states, so its weight in the filled states can be too high.", "The remaining notes are on the crystal's structure and ground state.", "r²SCAN puts Cu's and Ag's filled d levels too high, so such a compound's gap is typically 1 to 2 eV too narrow, and can close."], "caution": "Some of these results are doubtful; see the notes after them.", "values": {"filled_shells": {"Ag 4d": {"electrons_per_atom": 9.9, "centre_eV": -0.79, "lower_mark_eV": -2.5, "upper_mark_eV": -0.1}, "Y 4d": {"electrons_per_atom": 1.0, "centre_eV": -4.64, "lower_mark_eV": -5.5, "upper_mark_eV": -3.5}, "F 2p": {"electrons_per_atom": 5.7, "centre_eV": -4.04, "lower_mark_eV": -5.2, "upper_mark_eV": -3.1}}, "shares_within_0.3_eV_of_the_valence_band_top_percent": {"Ag 4d": 81, "F 2p": 17, "the rest": 2}, "shares_within_0.3_eV_of_the_conduction_band_bottom_percent": {"F 2p": 4, "the rest": 95}, "shares_of_the_highest_filled_state_percent": {"Ag 4d": 78, "F 2p": 20, "the rest": 1}, "shares_of_the_lowest_empty_state_percent": {"F 2p": 3, "the rest": 97}}, "structure": {"cell": {"a": 5.111, "c": 10.054}, "sites": [["Ag", "2a", 0, 0, 0], ["Y", "2a", 0, 0, 0.3283], ["Mg", "2a", 0, 0, 0.6669], ["F", "4c", 0.1736, 0.1736, 0.5092], ["F", "4c", 0.2011, 0.2011, 0.8031], ["F", "4c", 0.2267, 0.2267, 0.1856]], "relaxed_in": "r²SCAN", "starting_structure": "a calculated one from the Alexandria database"}, "ground_state": {"method": "r²SCAN", "program": "our DFT code", "energy_above_hull_meV_per_atom": 92, "magnetic_order": "none"}, "notes_on_the_results": {"notes": ["The rest of the states lies in shells that aren't named, such as most elements' outer s, or in no orbital, as between the atoms. At the conduction-band bottom it is so large that the named shells are a poor description. Most metals' empty p shells aren't projected on, so their neighbours' counts and shares take in part of that weight."]}, "run_times": {"this_property": ["Our DFT code, r²SCAN single point with density of states (18 atoms, 75 k-points, 726-point k-mesh for the density of states): 26 s on 16 vCPUs (AMD EPYC)."]}}